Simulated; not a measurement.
{"formula": "C26H22Cu3N8O10", "space_group": "P-1", "property": "magnetic ground state among collinear orders", "method": {"name": "r²SCAN+rVV10", "program": "dft", "known_error": "On insulators without a U in our tests, it told rightly whether a magnet has a net moment or is an antiferromagnet in 124 of 135, missed measured ordered moments by 0.4 μB on average, and gave an order to 9 of 22 that really have none. Its competing phases and elements may have used one too. Put on one zero, their energies agreed within 0.13 meV per atom in nine of ten, but about one magnetic run in fifty ended in another state."}, "notes": ["The moments are spins alone, and a site's is that within a sphere whose radius is about 0.4 of its atom's shortest bond.", "A label such as Cu1 counts that element's sites, in the structure's order.", "r²SCAN binds monovalent Cu in oxides too weakly against divalent Cu and the metal, by about 0.1 eV for each Cu atom in our test against measurement. So it makes Cu₂O unstable against CuO and Cu, though the real one is stable.", "Without a U, the gap in r²SCAN+rVV10 of a compound with moments on an open d shell can be several times too narrow."], "caution": "Some of these results are doubtful; see the notes after them.", "values": {"magnetic_order": "ferromagnetic", "kind_of_order_is_decided_in_this_method": false, "net_moment_μB_per_formula_unit": 1.0, "magnetisation_T": 0.018, "site_moments_μB": {"Cu1": 0.67, "O2": 0.06, "N3": 0.05}}, "structure": {"cell": {"a": 7.758, "b": 9.611, "c": 10.198, "alpha": 107.8, "beta": 110.1, "gamma": 95.16}, "sites": [["Cu", "1a", 0, 0, 0], ["Cu", "2i", 0.1038, 0.7423, 0.3485], ["C", "2i", 0.0227, 0.3599, 0.4523], ["C", "2i", 0.0842, 0.4662, 0.4037], ["C", "2i", 0.1273, 0.4249, 0.9708], ["C", "2i", 0.168, 0.5301, 0.1103], ["C", "2i", 0.186, 0.0955, 0.7552], ["C", "2i", 0.2858, 0.8139, 0.0244], ["C", "2i", 0.3189, 0.2135, 0.1986], ["C", "2i", 0.3348, 0.0406, 0.4619], ["C", "2i", 0.3833, 0.0688, 0.1587], ["C", "2i", 0.3875, 0.0825, 0.82], ["C", "2i", 0.4309, 0.9415, 0.7854], ["C", "2i", 0.4672, 0.793, 0.0836], ["C", "2i", 0.502, 0.1451, 0.5278], ["O", "2i", 0.0656, 0.0106, 0.7665], ["O", "2i", 0.1421, 0.2026, 0.1322], ["O", "2i", 0.1565, 0.1928, 0.6936], ["O", "2i", 0.3751, 0.4906, 0.8073], ["O", "2i", 0.4332, 0.3302, 0.2908], ["N", "2i", 0.0411, 0.6062, 0.1409], ["N", "2i", 0.0612, 0.6075, 0.4499], ["N", "2i", 0.2449, 0.9484, 0.0642], ["N", "2i", 0.33, 0.8936, 0.4332], ["H", "2i", 0.0381, 0.2455, 0.4105], ["H", "2i", 0.1524, 0.4362, 0.3256], ["H", "2i", 0.1695, 0.7219, 0.9438], ["H", "2i", 0.2316, 0.3658, 0.948], ["H", "2i", 0.2002, 0.0713, 0.4283], ["H", "2i", 0.3056, 0.5533, 0.1984], ["H", "2i", 0.3089, 0.3883, 0.7436], ["H", "2i", 0.3235, 0.8408, 0.7128], ["H", "2i", 0.4163, 0.5381, 0.7485], ["H", "2i", 0.4914, 0.6805, 0.0519], ["H", "2i", 0.5024, 0.2625, 0.5467]], "relaxed_in": "r²SCAN+rVV10", "starting_structure": "a measured one from the Crystallography Open Database"}, "ground_state": {"method": "r²SCAN+rVV10", "program": "dft", "energy_above_hull_meV_per_atom": 229}, "notes_on_the_results": {"notes": ["Its volume ends 6% smaller than in the measured structure from which it began.", "The magnetic order is undecided, since the lowest states are too close to rank with confidence. One of them has opposed spins and no net moment, and the values are for another. The spins lie 7.8 Å or more apart and hardly couple, so they would be paramagnetic at all but the lowest temperatures.", "This is the lowest state found from nine collinear starts. With the full k-points, and relaxed only where that promised a gain, the best other state, in which the share of Cu1–Cu1 pairs that are opposed is all at 7.76 Å, all at 9.61 Å and all at 10.20 Å, lies within 0.1 meV per magnetic atom of it. The atoms that count as magnetic here are 1/3 of the Cu."]}}